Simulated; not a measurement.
{"material": "amorphous Al₀.₇Ti₀.₃O₁.₂N₀.₃ on GaN", "family": "amorphous insulators on GaN and silicon carbide", "design": {"channel": "GaN", "host": "Al", "guest": "Ti", "share": 0.3, "nitrogen": 0.2}, "what": "one periodic stack of amorphous Al₀.₇Ti₀.₃O₁.₂N₀.₃ and GaN(0001), with two interfaces", "formula": "Al35Ga120Ti15H18N137O66", "method": "Quenched from the melt with the learned potential PET-MAD, and partly relaxed in r²SCAN with the channel's inner planes held. The barriers use this stack's line-up, HSE06 edges for the channel, and dielectric-dependent PBE0 edges for the vibrating glass. The channel is two mirrored halves, whose backs are capped with hydrogen and face each other across a gap.", "check_against_measurements": {"summary": "Barriers for holes were compared with 18 photoemission values from three groups, mostly of simple oxides on GaN. A change of insulator within one group's values was 0.63 eV off, against 1.03 eV for predicting no change, but among the metal oxides alone it was hardly better than predicting no change. Barriers for electrons failed the same check (1.6 eV off, no better than no change), and oxynitrides, the interface's own dipole and the other properties are unchecked.", "properties": {"barrier for holes": {"bar": "missed, with an error in a change of 0.63 eV, where 0.5 was allowed and predicting no change gives 1.03", "least_change_taken_as_resolved": "0.65 eV"}}, "failed": {"barrier for electrons": "an error in a change of 1.63 eV, against a bar of 0.50 and 1.60 for predicting no change"}}, "known_limit": "Against 12 measured cases on GaN and SiC, ten of this method's conduction edges were within about 0.8 eV, as often high as low. MgO's was about 3 eV too low, and that of an oxide of Al and Ti 1.5 eV too high. So a change in the barrier for electrons between insulators was no better than predicting none.", "caveats": ["By our own rule, a cell is partly crystallised if its cations' strongest Bragg peak is over half a perfect crystal's. Glassy ones have 0.15 to 0.4 of it, and some lie between.", "The hybrid's gaps of these glasses can miss those of real films by about 2 eV either way. Silica's is 9.9 eV against a measured 8.9 (Afanas'ev and Stesmans, 2000), and MgO's barriers on GaN are 2.3 eV for holes and 0.1 for electrons, against a measured 1.2 and 2.8 (Supardan and colleagues, 2019)."], "why_null": "On GaN, this method put the conduction edge about 3 eV too low for MgO, and 1.5 eV too high for an oxide of Al and Ti, so it gives no barrier for electrons for insulators like those.", "against_photoemission": "This very pair wasn't compared. In the check's Al₀.₆₄Ti₀.₃₆O₁.₆₈ on GaN, the insulator's conduction edge over the channel's valence edge is 1.55 eV above one group's measured value, and the barrier for holes is 0.66 eV above one group's measured value. Nitrogen moves the valence edge, and this design may miss by another amount.", "quench_ps": 13.8, "partly_crystallised": false, "strongest_bragg_peak_of_the_cations": 0.239, "barriers_ev": {"electrons": null, "holes": 0.097}, "r2scan_gap_at_one_k_point_ev": 1.05, "largest_force_left_ev_angstrom": 0.055, "structure_from_learned_potential": {"lattice_angstrom": [[9.567, 5.524, 0.0], [-9.567, 5.524, 0.0], [0.0, 0.0, 45.746]], "sites_fractional": [["Ga", 0.9954, 0.4962, 0.6118], ["Ga", 0.1615, 0.8329, 0.6139], ["Ga", 0.9885, 0.9942, 0.6118], ["Ga", 0.1569, 0.3279, 0.6144], ["Ga", 0.3289, 0.6693, 0.6133], ["Ga", 0.3273, 0.1637, 0.6132], ["Ga", 0.4954, 0.4935, 0.6136], ["Ga", 0.6562, 0.8261, 0.6149], ["Ga", 0.4945, 0.9978, 0.6118], ["Ga", 0.6614, 0.3314, 0.6125], ["Ga", 0.8314, 0.667, 0.6125], ["Ga", 0.8224, 0.1574, 0.6115], ["N", 0.1615, 0.6655, 0.5989], ["N", 0.327, 0.9977, 0.5986], ["N", 0.1588, 0.1632, 0.5999], ["N", 0.3273, 0.4972, 0.6016], ["N", 0.4955, 0.831, 0.5988], ["N", 0.4948, 0.3296, 0.5989], ["N", 0.6612, 0.6622, 0.6], ["N", 0.8218, 0.9905, 0.5981], ["N", 0.6601, 0.1661, 0.5983], ["N", 0.8277, 0.4975, 0.5989], ["N", 0.9965, 0.832, 0.5985], ["N", 0.9936, 0.3278, 0.5986], ["Ga", 0.1663, 0.6672, 0.5565], ["Ga", 0.3323, 0.9995, 0.5564], ["Ga", 0.1658, 0.1664, 0.5568], ["Ga", 0.3323, 0.4996, 0.5573], ["Ga", 0.5001, 0.8331, 0.5564], ["Ga", 0.4995, 0.3329, 0.5563], ["Ga", 0.6663, 0.6667, 0.5569], ["Ga", 0.8316, 0.9984, 0.5561], ["Ga", 0.6659, 0.1669, 0.556], ["Ga", 0.8326, 0.4997, 0.5563], ["Ga", 0.0002, 0.8332, 0.5562], ["Ga", 0.9997, 0.3327, 0.5563], ["N", 0.0, 0.5, 0.5426], ["N", 0.1667, 0.8333, 0.5426], ["N", 0.0, 0.0, 0.5426], ["N", 0.1667, 0.3333, 0.5426], ["N", 0.3333, 0.6667, 0.5426], ["N", 0.3333, 0.1667, 0.5426], ["N", 0.5, 0.5, 0.5426], ["N", 0.6667, 0.8333, 0.5426], ["N", 0.5, 0.0, 0.5426], ["N", 0.6667, 0.3333, 0.5426], ["N", 0.8333, 0.6667, 0.5426], ["N", 0.8333, 0.1667, 0.5426], ["Ga", 0.0, 0.5, 0.4998], ["Ga", 0.1667, 0.8333, 0.4998], ["Ga", 0.0, 0.0, 0.4998], ["Ga", 0.1667, 0.3333, 0.4998], ["Ga", 0.3333, 0.6667, 0.4998], ["Ga", 0.3333, 0.1667, 0.4998], ["Ga", 0.5, 0.5, 0.4998], ["Ga", 0.6667, 0.8333, 0.4998], ["Ga", 0.5, 0.0, 0.4998], ["Ga", 0.6667, 0.3333, 0.4998], ["Ga", 0.8333, 0.6667, 0.4998], ["Ga", 0.8333, 0.1667, 0.4998], ["N", 0.1667, 0.6667, 0.4858], ["N", 0.3333, 1.0, 0.4858], ["N", 0.1667, 0.1667, 0.4858], ["N", 0.3333, 0.5, 0.4858], ["N", 0.5, 0.8333, 0.4858], ["N", 0.5, 0.3333, 0.4858], ["N", 0.6667, 0.6667, 0.4858], ["N", 0.8333, 1.0, 0.4858], ["N", 0.6667, 0.1667, 0.4858], ["N", 0.8333, 0.5, 0.4858], ["N", 0.0, 0.8333, 0.4858], ["N", 1.0, 0.3333, 0.4858], ["Ga", 0.1667, 0.6667, 0.443], ["Ga", 0.3333, 1.0, 0.443], ["Ga", 0.1667, 0.1667, 0.443], ["Ga", 0.3333, 0.5, 0.443], ["Ga", 0.5, 0.8333, 0.443], ["Ga", 0.5, 0.3333, 0.443], ["Ga", 0.6667, 0.6667, 0.443], ["Ga", 0.8333, 1.0, 0.443], ["Ga", 0.6667, 0.1667, 0.443], ["Ga", 0.8333, 0.5, 0.443], ["Ga", 0.0, 0.8333, 0.443], ["Ga", 1.0, 0.3333, 0.443], ["N", 0.0, 0.5, 0.429], ["N", 0.1667, 0.8333, 0.429], ["N", 0.0, 0.0, 0.429], ["N", 0.1667, 0.3333, 0.429], ["N", 0.3333, 0.6667, 0.429], ["N", 0.3333, 0.1667, 0.429], ["N", 0.5, 0.5, 0.429], ["N", 0.6667, 0.8333, 0.429], ["N", 0.5, 0.0, 0.429], ["N", 0.6667, 0.3333, 0.429], ["N", 0.8333, 0.6667, 0.429], ["N", 0.8333, 0.1667, 0.429], ["Ga", 0.0, 0.5, 0.3862], ["Ga", 0.1667, 0.8333, 0.3862], ["Ga", 0.0, 0.0, 0.3862], ["Ga", 0.1667, 0.3333, 0.3862], ["Ga", 0.3333, 0.6667, 0.3862], ["Ga", 0.3333, 0.1667, 0.3862], ["Ga", 0.5, 0.5, 0.3862], ["Ga", 0.6667, 0.8333, 0.3862], ["Ga", 0.5, 0.0, 0.3862], ["Ga", 0.6667, 0.3333, 0.3862], ["Ga", 0.8333, 0.6667, 0.3862], ["Ga", 0.8333, 0.1667, 0.3862], ["N", 0.1667, 0.6667, 0.3722], ["N", 0.3333, 1.0, 0.3722], ["N", 0.1667, 0.1667, 0.3722], ["N", 0.3333, 0.5, 0.3722], ["N", 0.5, 0.8333, 0.3722], ["N", 0.5, 0.3333, 0.3722], ["N", 0.6667, 0.6667, 0.3722], ["N", 0.8333, 1.0, 0.3722], ["N", 0.6667, 0.1667, 0.3722], ["N", 0.8333, 0.5, 0.3722], ["N", 0.0, 0.8333, 0.3722], ["N", 1.0, 0.3333, 0.3722], ["H", 0.3333, 1.0, 0.35], ["H", 0.1667, 0.1667, 0.35], ["H", 0.3333, 0.5, 0.35], ["H", 0.5, 0.8333, 0.35], ["H", 0.6667, 0.6667, 0.35], ["H", 0.6667, 0.1667, 0.35], ["H", 0.8333, 0.5, 0.35], ["H", 0.0, 0.8333, 0.35], ["H", 1.0, 0.3333, 0.35], ["Ga", 0.004, 0.4945, 0.9988], ["Ga", 0.171, 0.8334, 0.0005], ["Ga", 0.0038, 0.9955, 0.0007], ["Ga", 0.1698, 0.3352, 0.9995], ["Ga", 0.339, 0.6732, 0.0004], ["Ga", 0.3402, 0.1724, 0.0], ["Ga", 0.5051, 0.506, 0.9997], ["Ga", 0.6719, 0.834, 0.0026], ["Ga", 0.5065, 0.0065, 1.0], ["Ga", 0.6758, 0.3389, 0.0014], ["Ga", 0.8459, 0.6683, 0.9997], ["Ga", 0.8411, 0.1624, 0.9988], ["N", 0.1691, 0.6653, 0.0131], ["N", 0.3378, 0.004, 0.0135], ["N", 0.1708, 0.1671, 0.0127], ["N", 0.3374, 0.5045, 0.0136], ["N", 0.5057, 0.8396, 0.0145], ["N", 0.5064, 0.3393, 0.0139], ["N", 0.6747, 0.6657, 0.0134], ["N", 0.8388, 0.997, 0.0155], ["N", 0.6744, 0.169, 0.0131], ["N", 0.8412, 0.501, 0.0146], ["N", 0.0079, 0.8331, 0.0153], ["N", 0.0043, 0.3309, 0.0143], ["Ga", 0.1662, 0.6658, 0.0565], ["Ga", 0.3338, 0.0005, 0.0567], ["Ga", 0.1669, 0.1668, 0.0564], ["Ga", 0.3337, 0.5005, 0.0566], ["Ga", 0.5005, 0.8343, 0.0572], ["Ga", 0.5009, 0.3344, 0.0569], ["Ga", 0.668, 0.666, 0.0567], ["Ga", 0.8344, 0.0002, 0.0574], ["Ga", 0.6682, 0.1668, 0.0565], ["Ga", 0.8349, 0.5005, 0.0569], ["Ga", 0.0007, 0.8331, 0.0573], ["Ga", 0.0004, 0.333, 0.0566], ["N", 0.0, 0.5, 0.0708], ["N", 0.1667, 0.8333, 0.0708], ["N", 0.0, 0.0, 0.0708], ["N", 0.1667, 0.3333, 0.0708], ["N", 0.3333, 0.6667, 0.0708], ["N", 0.3333, 0.1667, 0.0708], ["N", 0.5, 0.5, 0.0708], ["N", 0.6667, 0.8333, 0.0708], ["N", 0.5, 0.0, 0.0708], ["N", 0.6667, 0.3333, 0.0708], ["N", 0.8333, 0.6667, 0.0708], ["N", 0.8333, 0.1667, 0.0708], ["Ga", 0.0, 0.5, 0.1135], ["Ga", 0.1667, 0.8333, 0.1135], ["Ga", 0.0, 0.0, 0.1135], ["Ga", 0.1667, 0.3333, 0.1135], ["Ga", 0.3333, 0.6667, 0.1135], ["Ga", 0.3333, 0.1667, 0.1135], ["Ga", 0.5, 0.5, 0.1135], ["Ga", 0.6667, 0.8333, 0.1135], ["Ga", 0.5, 0.0, 0.1135], ["Ga", 0.6667, 0.3333, 0.1135], ["Ga", 0.8333, 0.6667, 0.1135], ["Ga", 0.8333, 0.1667, 0.1135], ["N", 0.1667, 0.6667, 0.1275], ["N", 0.3333, 1.0, 0.1275], ["N", 0.1667, 0.1667, 0.1275], ["N", 0.3333, 0.5, 0.1275], ["N", 0.5, 0.8333, 0.1275], ["N", 0.5, 0.3333, 0.1275], ["N", 0.6667, 0.6667, 0.1275], ["N", 0.8333, 1.0, 0.1275], ["N", 0.6667, 0.1667, 0.1275], ["N", 0.8333, 0.5, 0.1275], ["N", 0.0, 0.8333, 0.1275], ["N", 1.0, 0.3333, 0.1275], ["Ga", 0.1667, 0.6667, 0.1703], ["Ga", 0.3333, 1.0, 0.1703], ["Ga", 0.1667, 0.1667, 0.1703], ["Ga", 0.3333, 0.5, 0.1703], ["Ga", 0.5, 0.8333, 0.1703], ["Ga", 0.5, 0.3333, 0.1703], ["Ga", 0.6667, 0.6667, 0.1703], ["Ga", 0.8333, 1.0, 0.1703], ["Ga", 0.6667, 0.1667, 0.1703], ["Ga", 0.8333, 0.5, 0.1703], ["Ga", 0.0, 0.8333, 0.1703], ["Ga", 1.0, 0.3333, 0.1703], ["N", 0.0, 0.5, 0.1843], ["N", 0.1667, 0.8333, 0.1843], ["N", 0.0, 0.0, 0.1843], ["N", 0.1667, 0.3333, 0.1843], ["N", 0.3333, 0.6667, 0.1843], ["N", 0.3333, 0.1667, 0.1843], ["N", 0.5, 0.5, 0.1843], ["N", 0.6667, 0.8333, 0.1843], ["N", 0.5, 0.0, 0.1843], ["N", 0.6667, 0.3333, 0.1843], ["N", 0.8333, 0.6667, 0.1843], ["N", 0.8333, 0.1667, 0.1843], ["Ga", 0.0, 0.5, 0.2271], ["Ga", 0.1667, 0.8333, 0.2271], ["Ga", 0.0, 0.0, 0.2271], ["Ga", 0.1667, 0.3333, 0.2271], ["Ga", 0.3333, 0.6667, 0.2271], ["Ga", 0.3333, 0.1667, 0.2271], ["Ga", 0.5, 0.5, 0.2271], ["Ga", 0.6667, 0.8333, 0.2271], ["Ga", 0.5, 0.0, 0.2271], ["Ga", 0.6667, 0.3333, 0.2271], ["Ga", 0.8333, 0.6667, 0.2271], ["Ga", 0.8333, 0.1667, 0.2271], ["N", 0.1667, 0.6667, 0.2411], ["N", 0.3333, 1.0, 0.2411], ["N", 0.1667, 0.1667, 0.2411], ["N", 0.3333, 0.5, 0.2411], ["N", 0.5, 0.8333, 0.2411], ["N", 0.5, 0.3333, 0.2411], ["N", 0.6667, 0.6667, 0.2411], ["N", 0.8333, 1.0, 0.2411], ["N", 0.6667, 0.1667, 0.2411], ["N", 0.8333, 0.5, 0.2411], ["N", 0.0, 0.8333, 0.2411], ["N", 1.0, 0.3333, 0.2411], ["H", 0.3333, 1.0, 0.2634], ["H", 0.1667, 0.1667, 0.2634], ["H", 0.3333, 0.5, 0.2634], ["H", 0.5, 0.8333, 0.2634], ["H", 0.6667, 0.6667, 0.2634], ["H", 0.6667, 0.1667, 0.2634], ["H", 0.8333, 0.5, 0.2634], ["H", 0.0, 0.8333, 0.2634], ["H", 1.0, 0.3333, 0.2634], ["N", 0.1568, 0.8348, 0.6562], ["O", 0.6697, 0.8216, 0.9619], ["Ti", 0.0578, 0.6789, 0.8254], ["Al", 0.799, 0.6452, 0.7204], ["Ti", 0.9884, 0.9889, 0.8888], ["O", 0.3227, 0.7014, 0.7476], ["O", 0.4019, 0.4842, 0.759], ["O", 0.6436, 0.8122, 0.7445], ["Al", 0.3426, 0.8562, 0.9442], ["O", 0.9775, 0.4176, 0.7486], ["O", 0.8339, 0.2056, 0.855], ["O", 0.6768, 0.9626, 0.8152], ["Al", 0.2935, 0.1279, 0.8454], ["O", 0.8335, 0.9026, 0.9117], ["Al", 0.9668, 0.7602, 0.773], ["O", 0.5095, 0.2341, 0.7596], ["N", 0.3522, 0.322, 0.7036], ["Ti", 0.2075, 0.2147, 0.6806], ["Ti", 0.2557, 0.3009, 0.743], ["O", 0.6801, 0.3462, 0.96], ["O", 0.4585, 0.6922, 0.7902], ["O", 0.1852, 0.3393, 0.9586], ["O", 0.5069, 0.7251, 0.9086], ["O", 0.844, 0.1168, 0.7544], ["O", 0.859, 0.5517, 0.9104], ["Al", 0.9471, 0.2588, 0.7311], ["N", 0.512, 0.1754, 0.6977], ["Al", 0.8061, 0.9811, 0.6687], ["O", 0.9805, 0.4519, 0.9593], ["O", 0.0894, 0.238, 0.7182], ["O", 0.4761, 0.5221, 0.958], ["Al", 0.5127, 0.2485, 0.7981], ["O", 0.8386, 0.2846, 0.9149], ["N", 0.8779, 0.9417, 0.8532], ["O", 0.3221, 0.7014, 0.6534], ["O", 0.1631, 0.6998, 0.8607], ["N", 0.491, 0.0067, 0.6534], ["O", 0.8085, 0.5916, 0.756], ["Al", 0.4866, 0.3177, 0.677], ["Al", 0.0029, 0.8495, 0.6711], ["N", 0.1679, 0.5579, 0.8136], ["Al", 0.5241, 0.2005, 0.9453], ["O", 0.8981, 0.6745, 0.8517], ["O", 0.6012, 0.0396, 0.7552], ["Al", 0.5254, 0.4907, 0.8396], ["N", 0.1136, 0.8316, 0.801], ["Ti", 0.9884, 0.2688, 0.9363], ["N", 0.9939, 0.4911, 0.6535], ["Al", 0.2108, 0.8602, 0.8832], ["O", 0.5027, 0.4776, 0.6546], ["Al", 0.7136, 0.9807, 0.7317], ["Ti", 0.0278, 0.4162, 0.7891], ["O", 0.871, 0.2831, 0.6996], ["Al", 0.7924, 0.5416, 0.8769], ["O", 0.1833, 0.8376, 0.9588], ["Al", 0.0217, 0.8193, 0.9411], ["O", 0.3089, 0.9543, 0.7526], ["O", 0.8334, 0.7184, 0.8007], ["Ti", 0.717, 0.2134, 0.8868], ["Al", 0.1537, 0.6636, 0.6672], ["O", 0.1395, 0.0248, 0.6939], ["O", 0.3534, 0.3359, 0.9066], ["Al", 0.7616, 0.5403, 0.793], ["O", 0.3763, 0.7259, 0.9603], ["Al", 0.3407, 0.3525, 0.9446], ["Ti", 0.6486, 0.1433, 0.677], ["Al", 0.2249, 0.0049, 0.7804], ["O", 0.4372, 0.7571, 0.8512], ["Al", 0.9645, 0.3128, 0.6661], ["O", 0.9282, 0.8054, 0.7061], ["O", 0.1364, 0.6323, 0.7044], ["Al", 0.1885, 0.2856, 0.8854], ["Al", 0.9875, 0.5547, 0.7273], ["O", 0.9446, 0.9565, 0.6518], ["Al", 0.4882, 0.8398, 0.8867], ["O", 0.3662, 0.4871, 0.8291], ["O", 0.8592, 0.6673, 0.6529], ["O", 0.6347, 0.6831, 0.8343], ["O", 0.3084, 0.9949, 0.8598], ["O", 0.6364, 0.0041, 0.8784], ["Ti", 0.7952, 0.3213, 0.8292], ["Al", 0.4997, 0.3368, 0.8876], ["N", 0.7312, 0.3597, 0.8628], ["O", 0.3475, 0.8541, 0.9058], ["Al", 0.7241, 0.1008, 0.7868], ["O", 0.8562, 0.0022, 0.7063], ["O", 0.5937, 0.431, 0.8073], ["Al", 0.8233, 0.7742, 0.8365], ["O", 0.1627, 0.1482, 0.8622], ["O", 0.8471, 0.5269, 0.704], ["N", 0.8996, 0.4975, 0.8065], ["O", 0.4379, 0.2976, 0.8517], ["O", 0.1612, 0.368, 0.776], ["O", 0.1217, 0.3064, 0.6559], ["Ti", 0.0191, 0.0068, 0.7278], ["Al", 0.8511, 0.4844, 0.944], ["Ti", 0.4664, 0.6746, 0.7472], ["O", 0.6729, 0.3527, 0.6554], ["O", 0.8945, 0.6569, 0.961], ["N", 0.8674, 0.1257, 0.9601], ["O", 0.1979, 0.4449, 0.8756], ["Al", 0.5118, 0.6938, 0.9443], ["O", 0.6233, 0.9903, 0.6989], ["Al", 0.7714, 0.0236, 0.8509], ["O", 0.8903, 0.2474, 0.8019], ["Ti", 0.3368, 0.0107, 0.673], ["Ti", 0.2547, 0.5853, 0.8504], ["N", 0.8133, 0.1446, 0.6523], ["Ti", 0.5569, 0.6398, 0.6784], ["Al", 0.553, 0.7766, 0.8211], ["O", 0.6384, 0.5947, 0.7056], ["O", 0.9757, 0.9348, 0.9618], ["O", 0.3816, 0.2228, 0.9591], ["N", 0.334, 0.1761, 0.6546], ["Al", 0.2401, 0.7842, 0.7323], ["O", 0.5456, 0.2258, 0.9075], ["O", 0.95, 0.896, 0.7577], ["Al", 0.8352, 0.9554, 0.9466], ["N", 0.0765, 0.8806, 0.9033], ["O", 0.0651, 0.7147, 0.7469], ["O", 0.6402, 0.1975, 0.806], ["Al", 0.3179, 0.5118, 0.7936], ["O", 0.3514, 0.8858, 0.7015], ["Ti", 0.482, 0.0917, 0.7379], ["Al", 0.8392, 0.5053, 0.6661], ["N", 0.6377, 0.8174, 0.6571], ["O", 0.3358, 0.1307, 0.8068], ["N", 0.192, 0.1226, 0.7544], ["O", 0.4508, 0.6871, 0.7005], ["N", 0.0364, 0.1794, 0.9089], ["O", 0.616, 0.5118, 0.8759], ["Al", 0.4682, 0.8372, 0.6782], ["O", 0.4808, 0.0268, 0.9581]]}, "structure_after_r2scan": {"lattice_angstrom": [[9.567, 5.524, 0.0], [-9.567, 5.524, 0.0], [0.0, 0.0, 45.746]], "sites_fractional": [["Ga", 0.9982, 0.4988, 0.6123], ["Ga", 0.1642, 0.8361, 0.6143], ["Ga", 0.9911, 0.9969, 0.612], ["Ga", 0.1592, 0.3305, 0.6146], ["Ga", 0.3316, 0.6723, 0.6137], ["Ga", 0.3301, 0.1666, 0.6137], ["Ga", 0.4978, 0.4962, 0.6137], ["Ga", 0.659, 0.829, 0.6153], ["Ga", 0.4975, 0.0012, 0.6129], ["Ga", 0.6643, 0.3347, 0.6129], ["Ga", 0.8344, 0.6699, 0.6127], ["Ga", 0.8248, 0.1599, 0.6119], ["N", 0.1642, 0.6682, 0.5991], ["N", 0.3302, 0.0006, 0.599], ["N", 0.1614, 0.1658, 0.6001], ["N", 0.3296, 0.4999, 0.6017], ["N", 0.4981, 0.8342, 0.5991], ["N", 0.4977, 0.3325, 0.5991], ["N", 0.6637, 0.6649, 0.6002], ["N", 0.8245, 0.9932, 0.5984], ["N", 0.6624, 0.169, 0.5987], ["N", 0.8306, 0.5003, 0.5991], ["N", 0.9989, 0.8349, 0.5986], ["N", 0.996, 0.3303, 0.5988], ["Ga", 0.1667, 0.6675, 0.5567], ["Ga", 0.3328, 0.9999, 0.5567], ["Ga", 0.1661, 0.1667, 0.557], ["Ga", 0.3325, 0.5, 0.5575], ["Ga", 0.5003, 0.8337, 0.5567], ["Ga", 0.4999, 0.3331, 0.5565], ["Ga", 0.6665, 0.6671, 0.5571], ["Ga", 0.8317, 0.9985, 0.5563], ["Ga", 0.6659, 0.1671, 0.5563], ["Ga", 0.8329, 0.5, 0.5565], ["Ga", 0.0005, 0.8335, 0.5564], ["Ga", 0.9998, 0.3329, 0.5565], ["N", 0.0, 0.5, 0.5426], ["N", 0.1667, 0.8333, 0.5426], ["N", 0.0, 0.0, 0.5426], ["N", 0.1667, 0.3333, 0.5426], ["N", 0.3333, 0.6667, 0.5426], ["N", 0.3333, 0.1667, 0.5426], ["N", 0.5, 0.5, 0.5426], ["N", 0.6667, 0.8333, 0.5426], ["N", 0.5, 0.0, 0.5426], ["N", 0.6667, 0.3333, 0.5426], ["N", 0.8333, 0.6667, 0.5426], ["N", 0.8333, 0.1667, 0.5426], ["Ga", 0.0, 0.5, 0.4998], ["Ga", 0.1667, 0.8333, 0.4998], ["Ga", 0.0, 0.0, 0.4998], ["Ga", 0.1667, 0.3333, 0.4998], ["Ga", 0.3333, 0.6667, 0.4998], ["Ga", 0.3333, 0.1667, 0.4998], ["Ga", 0.5, 0.5, 0.4998], ["Ga", 0.6667, 0.8333, 0.4998], ["Ga", 0.5, 0.0, 0.4998], ["Ga", 0.6667, 0.3333, 0.4998], ["Ga", 0.8333, 0.6667, 0.4998], ["Ga", 0.8333, 0.1667, 0.4998], ["N", 0.1667, 0.6667, 0.4858], ["N", 0.3333, 1.0, 0.4858], ["N", 0.1667, 0.1667, 0.4858], ["N", 0.3333, 0.5, 0.4858], ["N", 0.5, 0.8333, 0.4858], ["N", 0.5, 0.3333, 0.4858], ["N", 0.6667, 0.6667, 0.4858], ["N", 0.8333, 1.0, 0.4858], ["N", 0.6667, 0.1667, 0.4858], ["N", 0.8333, 0.5, 0.4858], ["N", 0.0, 0.8333, 0.4858], ["N", 1.0, 0.3333, 0.4858], ["Ga", 0.1667, 0.6667, 0.443], ["Ga", 0.3333, 1.0, 0.443], ["Ga", 0.1667, 0.1667, 0.443], ["Ga", 0.3333, 0.5, 0.443], ["Ga", 0.5, 0.8333, 0.443], ["Ga", 0.5, 0.3333, 0.443], ["Ga", 0.6667, 0.6667, 0.443], ["Ga", 0.8333, 1.0, 0.443], ["Ga", 0.6667, 0.1667, 0.443], ["Ga", 0.8333, 0.5, 0.443], ["Ga", 0.0, 0.8333, 0.443], ["Ga", 1.0, 0.3333, 0.443], ["N", 0.0, 0.5, 0.429], ["N", 0.1667, 0.8333, 0.429], ["N", 0.0, 0.0, 0.429], ["N", 0.1667, 0.3333, 0.429], ["N", 0.3333, 0.6667, 0.429], ["N", 0.3333, 0.1667, 0.429], ["N", 0.5, 0.5, 0.429], ["N", 0.6667, 0.8333, 0.429], ["N", 0.5, 0.0, 0.429], ["N", 0.6667, 0.3333, 0.429], ["N", 0.8333, 0.6667, 0.429], ["N", 0.8333, 0.1667, 0.429], ["Ga", 0.0, 0.5, 0.3862], ["Ga", 0.1667, 0.8333, 0.3862], ["Ga", 0.0, 0.0, 0.3862], ["Ga", 0.1667, 0.3333, 0.3862], ["Ga", 0.3333, 0.6667, 0.3862], ["Ga", 0.3333, 0.1667, 0.3862], ["Ga", 0.5, 0.5, 0.3862], ["Ga", 0.6667, 0.8333, 0.3862], ["Ga", 0.5, 0.0, 0.3862], ["Ga", 0.6667, 0.3333, 0.3862], ["Ga", 0.8333, 0.6667, 0.3862], ["Ga", 0.8333, 0.1667, 0.3862], ["N", 0.1667, 0.6667, 0.3722], ["N", 0.3333, 1.0, 0.3722], ["N", 0.1667, 0.1667, 0.3722], ["N", 0.3333, 0.5, 0.3722], ["N", 0.5, 0.8333, 0.3722], ["N", 0.5, 0.3333, 0.3722], ["N", 0.6667, 0.6667, 0.3722], ["N", 0.8333, 1.0, 0.3722], ["N", 0.6667, 0.1667, 0.3722], ["N", 0.8333, 0.5, 0.3722], ["N", 0.0, 0.8333, 0.3722], ["N", 1.0, 0.3333, 0.3722], ["H", 0.3333, 1.0, 0.35], ["H", 0.1667, 0.1667, 0.35], ["H", 0.3333, 0.5, 0.35], ["H", 0.5, 0.8333, 0.35], ["H", 0.6667, 0.6667, 0.35], ["H", 0.6667, 0.1667, 0.35], ["H", 0.8333, 0.5, 0.35], ["H", 0.0, 0.8333, 0.35], ["H", 1.0, 0.3333, 0.35], ["Ga", 0.0022, 0.496, 0.9991], ["Ga", 0.1679, 0.8332, 0.0001], ["Ga", 0.0008, 0.9936, 0.0003], ["Ga", 0.1674, 0.3354, 0.9997], ["Ga", 0.3368, 0.6734, 0.0002], ["Ga", 0.3381, 0.1728, 0.9999], ["Ga", 0.5034, 0.5065, 0.9995], ["Ga", 0.6703, 0.8343, 0.0024], ["Ga", 0.5043, 0.0065, 0.9998], ["Ga", 0.6745, 0.3393, 0.0013], ["Ga", 0.844, 0.6669, 0.9993], ["Ga", 0.8394, 0.1629, 0.9986], ["N", 0.168, 0.6662, 0.0133], ["N", 0.3358, 0.0041, 0.0135], ["N", 0.1684, 0.1664, 0.0127], ["N", 0.336, 0.5049, 0.0137], ["N", 0.5041, 0.8399, 0.0144], ["N", 0.5048, 0.3396, 0.0139], ["N", 0.6731, 0.6659, 0.0133], ["N", 0.8372, 0.9972, 0.0154], ["N", 0.6722, 0.1687, 0.0131], ["N", 0.8393, 0.5002, 0.015], ["N", 0.0056, 0.8323, 0.0154], ["N", 0.0024, 0.3312, 0.0145], ["Ga", 0.1661, 0.6661, 0.0563], ["Ga", 0.3333, 0.0004, 0.0565], ["Ga", 0.1664, 0.1664, 0.0562], ["Ga", 0.3334, 0.5006, 0.0565], ["Ga", 0.5004, 0.8345, 0.057], ["Ga", 0.5008, 0.3346, 0.0567], ["Ga", 0.668, 0.6659, 0.0564], ["Ga", 0.8342, 0.0002, 0.0572], ["Ga", 0.6679, 0.1667, 0.0563], ["Ga", 0.8346, 0.5004, 0.0569], ["Ga", 0.0005, 0.833, 0.0571], ["Ga", 0.0, 0.333, 0.0565], ["N", 0.0, 0.5, 0.0708], ["N", 0.1667, 0.8333, 0.0708], ["N", 0.0, 0.0, 0.0708], ["N", 0.1667, 0.3333, 0.0708], ["N", 0.3333, 0.6667, 0.0708], ["N", 0.3333, 0.1667, 0.0708], ["N", 0.5, 0.5, 0.0708], ["N", 0.6667, 0.8333, 0.0708], ["N", 0.5, 0.0, 0.0708], ["N", 0.6667, 0.3333, 0.0708], ["N", 0.8333, 0.6667, 0.0708], ["N", 0.8333, 0.1667, 0.0708], ["Ga", 0.0, 0.5, 0.1135], ["Ga", 0.1667, 0.8333, 0.1135], ["Ga", 0.0, 0.0, 0.1135], ["Ga", 0.1667, 0.3333, 0.1135], ["Ga", 0.3333, 0.6667, 0.1135], ["Ga", 0.3333, 0.1667, 0.1135], ["Ga", 0.5, 0.5, 0.1135], ["Ga", 0.6667, 0.8333, 0.1135], ["Ga", 0.5, 0.0, 0.1135], ["Ga", 0.6667, 0.3333, 0.1135], ["Ga", 0.8333, 0.6667, 0.1135], ["Ga", 0.8333, 0.1667, 0.1135], ["N", 0.1667, 0.6667, 0.1275], ["N", 0.3333, 1.0, 0.1275], ["N", 0.1667, 0.1667, 0.1275], ["N", 0.3333, 0.5, 0.1275], ["N", 0.5, 0.8333, 0.1275], ["N", 0.5, 0.3333, 0.1275], ["N", 0.6667, 0.6667, 0.1275], ["N", 0.8333, 1.0, 0.1275], ["N", 0.6667, 0.1667, 0.1275], ["N", 0.8333, 0.5, 0.1275], ["N", 0.0, 0.8333, 0.1275], ["N", 1.0, 0.3333, 0.1275], ["Ga", 0.1667, 0.6667, 0.1703], ["Ga", 0.3333, 1.0, 0.1703], ["Ga", 0.1667, 0.1667, 0.1703], ["Ga", 0.3333, 0.5, 0.1703], ["Ga", 0.5, 0.8333, 0.1703], ["Ga", 0.5, 0.3333, 0.1703], ["Ga", 0.6667, 0.6667, 0.1703], ["Ga", 0.8333, 1.0, 0.1703], ["Ga", 0.6667, 0.1667, 0.1703], ["Ga", 0.8333, 0.5, 0.1703], ["Ga", 0.0, 0.8333, 0.1703], ["Ga", 1.0, 0.3333, 0.1703], ["N", 0.0, 0.5, 0.1843], ["N", 0.1667, 0.8333, 0.1843], ["N", 0.0, 0.0, 0.1843], ["N", 0.1667, 0.3333, 0.1843], ["N", 0.3333, 0.6667, 0.1843], ["N", 0.3333, 0.1667, 0.1843], ["N", 0.5, 0.5, 0.1843], ["N", 0.6667, 0.8333, 0.1843], ["N", 0.5, 0.0, 0.1843], ["N", 0.6667, 0.3333, 0.1843], ["N", 0.8333, 0.6667, 0.1843], ["N", 0.8333, 0.1667, 0.1843], ["Ga", 0.0, 0.5, 0.2271], ["Ga", 0.1667, 0.8333, 0.2271], ["Ga", 0.0, 0.0, 0.2271], ["Ga", 0.1667, 0.3333, 0.2271], ["Ga", 0.3333, 0.6667, 0.2271], ["Ga", 0.3333, 0.1667, 0.2271], ["Ga", 0.5, 0.5, 0.2271], ["Ga", 0.6667, 0.8333, 0.2271], ["Ga", 0.5, 0.0, 0.2271], ["Ga", 0.6667, 0.3333, 0.2271], ["Ga", 0.8333, 0.6667, 0.2271], ["Ga", 0.8333, 0.1667, 0.2271], ["N", 0.1667, 0.6667, 0.2411], ["N", 0.3333, 1.0, 0.2411], ["N", 0.1667, 0.1667, 0.2411], ["N", 0.3333, 0.5, 0.2411], ["N", 0.5, 0.8333, 0.2411], ["N", 0.5, 0.3333, 0.2411], ["N", 0.6667, 0.6667, 0.2411], ["N", 0.8333, 1.0, 0.2411], ["N", 0.6667, 0.1667, 0.2411], ["N", 0.8333, 0.5, 0.2411], ["N", 0.0, 0.8333, 0.2411], ["N", 1.0, 0.3333, 0.2411], ["H", 0.3333, 1.0, 0.2634], ["H", 0.1667, 0.1667, 0.2634], ["H", 0.3333, 0.5, 0.2634], ["H", 0.5, 0.8333, 0.2634], ["H", 0.6667, 0.6667, 0.2634], ["H", 0.6667, 0.1667, 0.2634], ["H", 0.8333, 0.5, 0.2634], ["H", 0.0, 0.8333, 0.2634], ["H", 1.0, 0.3333, 0.2634], ["N", 0.1619, 0.8398, 0.6564], ["O", 0.6658, 0.8234, 0.9618], ["Ti", 0.0551, 0.6861, 0.8258], ["Al", 0.803, 0.6513, 0.7204], ["Ti", 0.9879, 0.9932, 0.8888], ["O", 0.3238, 0.7067, 0.7484], ["O", 0.4028, 0.4897, 0.7596], ["O", 0.6471, 0.8172, 0.7457], ["Al", 0.3377, 0.8581, 0.9441], ["O", 0.9808, 0.4232, 0.7484], ["O", 0.8367, 0.2136, 0.8564], ["O", 0.6781, 0.9703, 0.8163], ["Al", 0.2926, 0.1352, 0.8457], ["O", 0.832, 0.9092, 0.9112], ["Al", 0.9686, 0.7662, 0.7733], ["O", 0.514, 0.2401, 0.7605], ["N", 0.3554, 0.3287, 0.7038], ["Ti", 0.2133, 0.2195, 0.6808], ["Ti", 0.2559, 0.3076, 0.7436], ["O", 0.6776, 0.3439, 0.9602], ["O", 0.4596, 0.6976, 0.791], ["O", 0.1812, 0.3398, 0.9591], ["O", 0.504, 0.7317, 0.9087], ["O", 0.8451, 0.1237, 0.7551], ["O", 0.8647, 0.5682, 0.9111], ["Al", 0.9481, 0.2633, 0.7315], ["N", 0.5179, 0.1825, 0.698], ["Al", 0.8122, 0.9861, 0.6692], ["O", 0.9836, 0.4546, 0.96], ["O", 0.0904, 0.2418, 0.7188], ["O", 0.4716, 0.5249, 0.9582], ["Al", 0.5144, 0.2547, 0.7991], ["O", 0.8371, 0.3076, 0.9176], ["N", 0.8795, 0.9486, 0.8534], ["O", 0.3265, 0.7049, 0.654], ["O", 0.162, 0.7062, 0.8607], ["N", 0.4958, 0.0099, 0.6544], ["O", 0.81, 0.5987, 0.7561], ["Al", 0.4923, 0.3253, 0.6772], ["Al", 0.0087, 0.8546, 0.6713], ["N", 0.1681, 0.5628, 0.8139], ["Al", 0.5199, 0.2024, 0.9451], ["O", 0.8975, 0.6818, 0.8522], ["O", 0.602, 0.0441, 0.7566], ["Al", 0.526, 0.4976, 0.8399], ["N", 0.1148, 0.8386, 0.8016], ["Ti", 0.9867, 0.2743, 0.9369], ["N", 0.9981, 0.4949, 0.6542], ["Al", 0.2087, 0.8667, 0.8833], ["O", 0.5053, 0.4828, 0.6547], ["Al", 0.7168, 0.9853, 0.7328], ["Ti", 0.0295, 0.4235, 0.7894], ["O", 0.8682, 0.2824, 0.6997], ["Al", 0.7924, 0.5506, 0.8777], ["O", 0.178, 0.8362, 0.9588], ["Al", 0.0115, 0.8102, 0.9403], ["O", 0.3117, 0.9609, 0.7532], ["O", 0.8356, 0.7239, 0.8011], ["Ti", 0.7218, 0.2249, 0.8874], ["Al", 0.1587, 0.669, 0.6676], ["O", 0.1464, 0.0312, 0.6947], ["O", 0.3494, 0.3423, 0.9066], ["Al", 0.7617, 0.5462, 0.7929], ["O", 0.3727, 0.7285, 0.9604], ["Al", 0.3365, 0.3551, 0.9445], ["Ti", 0.6572, 0.1516, 0.679], ["Al", 0.2272, 0.0116, 0.7809], ["O", 0.4373, 0.7659, 0.8515], ["Al", 0.9678, 0.3158, 0.6665], ["O", 0.9327, 0.8112, 0.7061], ["O", 0.1408, 0.6402, 0.7049], ["Al", 0.1852, 0.294, 0.8851], ["Al", 0.9924, 0.562, 0.7276], ["O", 0.9519, 0.9638, 0.6523], ["Al", 0.4874, 0.8481, 0.8869], ["O", 0.3663, 0.4934, 0.8299], ["O", 0.8648, 0.6726, 0.6531], ["O", 0.635, 0.6898, 0.8349], ["O", 0.3068, 0.0025, 0.8604], ["O", 0.6382, 0.0124, 0.8796], ["Ti", 0.7993, 0.3293, 0.8297], ["Al", 0.4959, 0.3425, 0.888], ["N", 0.7368, 0.3694, 0.8639], ["O", 0.3453, 0.8598, 0.9058], ["Al", 0.7258, 0.1077, 0.7879], ["O", 0.858, 0.0067, 0.7069], ["O", 0.5952, 0.4376, 0.8078], ["Al", 0.8232, 0.7811, 0.8366], ["O", 0.1623, 0.1559, 0.8627], ["O", 0.8519, 0.5327, 0.7044], ["N", 0.8997, 0.5032, 0.8069], ["O", 0.4381, 0.3041, 0.8519], ["O", 0.1617, 0.3731, 0.7767], ["O", 0.1247, 0.3092, 0.6561], ["Ti", 0.0229, 0.0122, 0.7278], ["Al", 0.8498, 0.4718, 0.9416], ["Ti", 0.4685, 0.6811, 0.7485], ["O", 0.6774, 0.3585, 0.6558], ["O", 0.8913, 0.6508, 0.9615], ["N", 0.8644, 0.1269, 0.9599], ["O", 0.1933, 0.4531, 0.8759], ["Al", 0.5082, 0.6968, 0.9441], ["O", 0.625, 0.9965, 0.7004], ["Al", 0.7723, 0.0305, 0.852], ["O", 0.8917, 0.2544, 0.8029], ["Ti", 0.345, 0.0179, 0.6737], ["Ti", 0.254, 0.5941, 0.8507], ["N", 0.8172, 0.1481, 0.6527], ["Ti", 0.5582, 0.645, 0.6786], ["Al", 0.554, 0.784, 0.8218], ["O", 0.6427, 0.5995, 0.7051], ["O", 0.967, 0.9283, 0.9618], ["O", 0.3795, 0.2273, 0.9593], ["N", 0.3399, 0.1819, 0.6549], ["Al", 0.2429, 0.7907, 0.7329], ["O", 0.5444, 0.2333, 0.9076], ["O", 0.9538, 0.9029, 0.7579], ["Al", 0.8319, 0.9568, 0.9463], ["N", 0.0759, 0.8871, 0.9039], ["O", 0.0682, 0.7205, 0.7476], ["O", 0.6419, 0.2045, 0.8072], ["Al", 0.3179, 0.5167, 0.7944], ["O", 0.3548, 0.8925, 0.7022], ["Ti", 0.4857, 0.0979, 0.7389], ["Al", 0.8438, 0.511, 0.6665], ["N", 0.6423, 0.8235, 0.6577], ["O", 0.3368, 0.1376, 0.8073], ["N", 0.1953, 0.1299, 0.7548], ["O", 0.4566, 0.6955, 0.7013], ["N", 0.0331, 0.1887, 0.909], ["O", 0.6152, 0.5173, 0.8767], ["Al", 0.4733, 0.8442, 0.6787], ["O", 0.4758, 0.0288, 0.9583]]}, "definitions": "The barrier for holes is the channel's valence edge less the insulator's, and that for electrons is the insulator's conduction edge less the channel's. By our own rule, the glass's valence edge passes over one filled level for every 20 anions, which in oxides usually puts it 0.2 to 0.7 eV under the highest, and with nitrogen can put it further. Its conduction edge passes over up to as many empty levels that are spread over fewer than ten atoms.", "run_times": ["r²SCAN and HSE06 on the channel's crystal (4 atoms): 11 s on 16 vCPUs (Intel Xeon).", "melt, quench and vibrations of the glass with PET-MAD, 6 runs (125 atoms): 2,879 to 2,995 s each on 4 vCPUs (AMD EPYC).", "r²SCAN relaxation of the glass in the DFT code, 6 runs (125 atoms): 216 to 622 s each on 16 vCPUs (Intel Xeon).", "levels of the glass in the DFT code, once with HSE06 and twice with dielectric-dependent PBE0, 6 runs (125 atoms): 297 to 568 s each on 16 vCPUs (Intel Xeon).", "melt and quench of the insulator on the channel with PET-MAD, 10 runs (301 atoms): 1,548 to 1,839 s each on 16 vCPUs (AMD EPYC).", "r²SCAN relaxation of the stack in the DFT code, 10 runs (391 atoms): 313 to 808 s each on 16 vCPUs (Intel Xeon)."]}